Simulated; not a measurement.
{"formula": "C19H13BrO3S", "space_group": "P-1", "property": "point defect", "of": {"defect": "C vacancy", "site": ["C", "2i", 0.1022, 0.1244, 0.4335]}, "method": {"name": "DD-RSH-CAM supercell at one k-point, with the atoms held where r²SCAN+rVV10 left them after a search in PBEsol, and corrected for its size", "program": "VASP 6.6.1, with our DFT code for the band gap and the permittivities, and pydefect 0.10.1 for the correction"}, "notes": ["Only the nearest neighbours are listed, so longer bonds may be left out.", "The remaining notes are on the crystal's structure and ground state.", "In a crystal of molecules, the gap in r²SCAN+rVV10 was typically 35 to 45% narrower than by G₀W₀ in our tests."], "caution": "Some of these results are doubtful; see the notes after them.", "values": {"host_band_gap_eV": 4.79, "stable_charges": [0, -1], "further_charges_may_be_stable": true, "transition_levels": [{"charges": "0/-1", "above_valence_band_eV": 4.15, "below_conduction_band_eV": 0.64}]}, "structure": {"cell": {"a": 6.767, "b": 10.85, "c": 11.089, "alpha": 109.08, "beta": 103.18, "gamma": 91.89}, "sites": [["C", "2i", 0.0184, 0.2287, 0.4026], ["C", "2i", 0.1022, 0.1244, 0.4335], ["C", "2i", 0.1275, 0.3526, 0.4481], ["C", "2i", 0.1948, 0.1844, 0.9051], ["C", "2i", 0.1905, 0.3677, 0.8227], ["C", "2i", 0.2157, 0.1342, 0.0056], ["C", "2i", 0.2141, 0.321, 0.9301], ["C", "2i", 0.2123, 0.4989, 0.8425], ["C", "2i", 0.2583, 0.221, 0.1365], ["C", "2i", 0.2572, 0.4096, 0.064], ["C", "2i", 0.2566, 0.5835, 0.973], ["C", "2i", 0.2795, 0.355, 0.1649], ["C", "2i", 0.2762, 0.5469, 0.0838], ["C", "2i", 0.3023, 0.1442, 0.5092], ["C", "2i", 0.3134, 0.6715, 0.1922], ["C", "2i", 0.3176, 0.7694, 0.1388], ["C", "2i", 0.3264, 0.3724, 0.5253], ["C", "2i", 0.3493, 0.9142, 0.1909], ["C", "2i", 0.4138, 0.2677, 0.554], ["H", "2i", 0.0165, 0.0281, 0.398], ["H", "2i", 0.062, 0.4322, 0.4211], ["H", "2i", 0.1632, 0.119, 0.8033], ["H", "2i", 0.1528, 0.2964, 0.7235], ["H", "2i", 0.1988, 0.0288, 0.9835], ["H", "2i", 0.1953, 0.5376, 0.7628], ["H", "2i", 0.2023, 0.9538, 0.1872], ["H", "2i", 0.2741, 0.1829, 0.2169], ["H", "2i", 0.3099, 0.4197, 0.2661], ["H", "2i", 0.37, 0.0618, 0.5292], ["H", "2i", 0.4128, 0.4686, 0.5603], ["H", "2i", 0.4265, 0.9481, 0.1293], ["H", "2i", 0.4397, 0.9528, 0.2924], ["O", "2i", 0.228, 0.602, 0.3802], ["O", "2i", 0.2526, 0.8382, 0.402], ["O", "2i", 0.2828, 0.7166, 0.0065], ["S", "2i", 0.3256, 0.7112, 0.3598], ["Br", "2i", 0.2482, 0.7976, 0.7089]], "relaxed_in": "r²SCAN+rVV10", "starting_structure": "a measured one from the Crystallography Open Database"}, "ground_state": {"method": "r²SCAN+rVV10", "program": "our DFT code", "energy_above_hull_meV_per_atom": 237, "magnetic_order": "none"}, "notes_on_the_results": {"notes": ["Charges from +2 to −2 were calculated, in a supercell of 148 atoms whose images lie 11.6 Å apart. There, at one mean-value k-point, away from Γ, VASP relaxed ten defect structures with PBEsol, and then, with r²SCAN+rVV10, the best at each charge that the defect held. A relaxation stops, often at its first step in the second functional, once it is predicted to gain under 4 meV more in the first or 8 meV in the second, and that gain is counted. One that runs out of steps may have up to 50 meV left. The size correction (after Kumagai and Oba) uses a static permittivity of 2.8 to 3.9 by axis. Of two sites it is on the one that is lowest at a charge of 0, by 0.47 eV in PBEsol. Its other charges were started only there, and on another site its levels may differ. Of the 19 sites that C has, only three were calculated.", "VASP then ran DD-RSH-CAM on three of the defect's structures and on the perfect cell, with the atoms held. Those are the states that were stable in r²SCAN or might become so, and the hybrid hasn't tested any other charge. The valence-band top is the perfect cell's highest level, moved by r²SCAN's step from its k-point to the true top, and the gap of 4.8 eV is DD-RSH-CAM's by our DFT code. DD-RSH-CAM's share of exact exchange falls from 100% at short range to 32% at long range, which is the inverse of the crystal's electronic permittivity, and is half way between at 0.4 Å.", "A charge of −2 isn't counted, since its last carriers may belong to the host, and stay near the defect only in so small a cell. But it may be a real state of the defect.", "As the Fermi level rises through the gap, the defect's charge seems to go from 0 to −1, then −2. (0/−1) lies 4.15 eV above the valence-band top and 0.64 eV below the conduction-band bottom. (−1/−2) isn't settled, and came out 4.42 eV above the valence-band top and 0.37 eV below the conduction-band bottom. No positive state was found to be stable in the gap.", "Counting from the valence-band top, the study from r²SCAN+rVV10's energies, in HSE06's gap of 3.5 eV, has (0/−1) at 3.44 eV. That puts (0/−1) 0.08 eV below HSE06's conduction-band bottom.", "At a charge of 0, one H atom nearby moves 1.9 Å, into the empty site, and then has 1 C at 1.10 Å, while one other H atom moves 1.3 Å towards the site, and 3 atoms have between them formed 1 C–H bond of 1.10 Å and 1 C–C bond of 1.50 Å. At a charge of −1, with one unpaired electron and 86% of the atoms' spin on five C, one H atom nearby moves 2.0 Å away from the site, and then has 1 C at 1.11 Å, and 4 atoms have between them formed 1 C–H bond of 1.11 Å and 1 C–C bond of 1.39 Å. At a charge of −2, one H atom nearby moves 1.9 Å away from the site, and then has 1 C at 1.11 Å, and 4 atoms have between them formed 1 C–H bond of 1.11 Å and 1 C–C bond of 1.39 Å.", "At a charge of −1, DD-RSH-CAM leaves a force of 0.7 eV/Å, net of any in the perfect cell, on an atom, so that state might gain up to some tenths of an eV by relaxing.", "It didn't settle on every site, so a lower one may have been missed.", "In the study in r²SCAN, the last electron at a charge of −1 is bound hardly more deeply, if at all, than one that traps itself in the perfect crystal, which gains perhaps 0.21 eV with its self-interaction avoided. So it may belong or pass to the host, and that charge may not be stable. In our tests on nine oxides of Zn, Cd or main-group metals, DD-RSH-CAM's gap was always wider than the measured one, by 0.7 eV on average. So this gap may be too wide, and levels may lie nearer one edge or both than is given."], "on_the_method": {"known_error": "This sort of defect wasn't checked systematically, but donors' levels deeper than 0.1 eV were 0.4 eV from measured ones on average, and anion vacancies' 0.2 eV."}}, "run_times": {"this_property": ["Our DFT code, r²SCAN DFPT permittivity and Born charges with their ground state (74 atoms, 36 k-points, further k-points of its own for the field's response): 99 s on 16 vCPUs (Intel Xeon).", "Our DFT code, RPA@r²SCAN dielectric matrix at one q-point with its ground state (74 atoms, 2 k-points, 3,104 empty bands, 100 eV screening cutoff): 10 min on 16 vCPUs (Intel Xeon).", "Our DFT code, DD-RSH-CAM single point (74 atoms, 12 k-points): 6.4 min on 32 vCPUs (Intel Xeon).", "Our DFT code, DD-RSH-CAM's screened stand-in single point with band energies (74 atoms, 12 k-points, bands at 1 k-point): 6.7 min on 32 vCPUs (Intel Xeon).", "Our DFT code, r²SCAN single point, 2 runs (74 atoms): 19 s (16 k-points) and 40 s (60 k-points) on 16 vCPUs (Intel Xeon).", "Our DFT code, r²SCAN single point with band energies, 3 runs (74 atoms): from 35 s (16 k-points, bands at 15 k-points) to 62 s (16 k-points, bands at 77 k-points) on 16 vCPUs (Intel Xeon), summing to 2.3 min.", "Our DFT code, HSE06 single point with band energies (74 atoms, 12 k-points, bands at 1 k-point): 4.8 min on 32 vCPUs (Intel Xeon).", "Our DFT code, r²SCAN DFPT Γ-point phonons, permittivity and Born charges with their ground state (74 atoms, 36 k-points, further k-points of its own for the field's response): 12 min on 16 vCPUs (Intel Xeon).", "pydefect, finite-size charge corrections, 12 runs: 2 to 3 s each on 4 vCPUs, summing to 26 s.", "Its runs, timed or not, include those on the perfect crystal, and the semilocal search for the defect's structures."]}}